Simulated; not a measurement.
{"formula": "CdB12H12", "space_group": "Cc", "property": "refractive index and optical absorption", "method": {"name": "r²SCAN+rVV10 by independent particles, moved to HSE06's gap, without excitons, local fields, phonons or spin–orbit coupling", "program": "dft", "known_error": "In our tests on 54 crystals with direct gaps over 1.2 eV, it missed the refractive index measured below the gap by 3% on average, while Abbe numbers were about a quarter too high, and absorption near the edge was often only half the measured."}, "notes": ["Coordinates of k are in the reciprocal axes of the conventional cell.", "The remaining notes are on the crystal's structure and ground state.", "The gap in r²SCAN+rVV10 is typically 20 to 30% too narrow, by our tests."], "caution": "The crystal's structure or ground state is in some doubt; see the notes after the results.", "structure": {"cell": {"a": 6.687, "b": 12.199, "c": 10.856, "beta": 94.26}, "sites": [["Cd", "4a", 0.034, 0.1598, -0.0347], ["B", "4a", 0.0317, 0.1486, 0.6598], ["B", "4a", 0.0745, 0.0378, 0.5606], ["B", "4a", 0.0862, 0.2726, 0.5845], ["B", "4a", 0.165, 0.2353, 0.4377], ["B", "4a", 0.1614, 0.0918, 0.4212], ["B", "4a", 0.2386, 0.1532, 0.5668], ["B", "4a", 0.2583, 0.3338, 0.9451], ["B", "4a", 0.3253, 0.4164, 0.0767], ["B", "4a", 0.3343, 0.2721, 0.0898], ["B", "4a", 0.419, 0.2169, 0.9501], ["B", "4a", 0.4069, 0.451, 0.9279], ["B", "4a", 0.4635, 0.3284, 0.8498], ["H", "4a", 0.0623, 0.1384, 0.7696], ["H", "4a", 0.0888, 0.3331, 0.8982], ["H", "4a", 0.1344, 0.0477, 0.1082], ["H", "4a", 0.1464, 0.3516, 0.6391], ["H", "4a", 0.2194, 0.2251, 0.1514], ["H", "4a", 0.2065, 0.47, 0.1258], ["H", "4a", 0.2745, 0.2892, 0.3762], ["H", "4a", 0.2757, 0.0446, 0.3609], ["H", "4a", 0.3682, 0.1286, 0.9096], ["H", "4a", 0.3346, 0.4734, 0.3693], ["H", "4a", 0.406, 0.1477, 0.6117], ["H", "4a", 0.4393, 0.3199, 0.7412]], "relaxed_in": "r²SCAN+rVV10", "starting_structure": "a guess, made by putting other elements into another crystal's structure, and relaxing or resizing it with learned potentials"}, "values": {"refractive_index_at_long_wavelengths": 1.92, "electronic_permittivity": 3.68, "refractive_index_at_589_nm": 1.96, "refractive_index_at_589_nm_by_polarisation": {"at 3° from c": 1.91, "nearly perpendicular to the bc plane": 1.97, "along b": 1.99}, "birefringence_at_long_wavelengths": 0.072, "birefringence_at_589_nm": 0.084, "abbe_number": 32, "onset_of_direct_absorption_at_1_per_μm_eV": 4.79, "onset_above_band_gap_eV": 0.16, "onset_of_direct_absorption_at_10_per_μm_eV": 5.07, "direct_absorption_at_589_nm_per_μm": 0, "efficiency_of_an_ideal_solar_cell_0.5_μm_thick_by_direct_absorption_percent": 0.0}, "ground_state": {"method": "r²SCAN+rVV10", "program": "dft", "energy_above_hull_meV_per_atom": 0, "magnetic_order": "none"}, "notes_on_the_results": {"notes": ["Every transition is moved up by 0.84 eV, which makes the least direct gap 4.76 eV, as in HSE06. The band gap in HSE06 is 4.62 eV, and without phonons nothing is absorbed between the two.", "The transition across r²SCAN+rVV10's least direct gap, at the zone-boundary point k = (0.5, 0.5, −0.5), is weak: its Kane energy 2|p|²/m is 0.21 eV, as a mean over polarisations. The first transition at that point whose mean Kane energy is 1 eV or more lies 2.88 eV higher.", "Some polarisation reaches 1 per μm at 4.78 eV, and at 4.87 eV all of them do, a spread of 0.09 eV. The first polarisation lies along b and the last at 29° from a, 90° apart.", "Up to 12 eV, the mean ε₂, smoothed by 0.1 eV, has peaks of 3.2 at 5.5 eV, 8.8 at 8.4 eV and 5.4 at 10.6 eV.", "The onsets share the error of HSE06's gap. In our tests on crystals other than halides to which it gave 4 to 6 eV, HSE06 missed 14 measured band gaps by 0.4 eV on average, nearly always too narrow, and 28 edges of absorption by as much, either way.", "The remaining notes are on the crystal's structure and ground state.", "The crystal's relaxation moved far from the starting structure.", "The crystal's strongest bonds, judged by their lengths, formed layers before its relaxation, and now form a three-dimensional network."]}, "run_times": {"this_property": ["HSE06 single point with band energies (50 atoms, 18 k-points, bands at 6 k-points): 61 s on 16 vCPUs (Intel Xeon).", "r²SCAN+rVV10 single point with independent-particle optics (50 atoms, 45 k-points, 181 bands, k·p interpolation between the k-points): 45 s on 16 vCPUs (Intel Xeon).", "r²SCAN+rVV10 single point with independent-particle optics (50 atoms, 45 k-points, 1 k-point for the optics, 73 empty bands): 33 s on 16 vCPUs (Intel Xeon).", "Together these used 37 vCPU-minutes."]}}